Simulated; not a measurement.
{"formula": "Ca3SbO6", "space_group": "R-3", "property": "Mössbauer parameters", "of": {"nucleus": "121Sb"}, "method": {"name": "r²SCAN", "program": "dft", "known_error": "In our tests its isomer shifts missed 16 measured ones by 0.5 mm/s on average, and its quadrupole couplings missed 83 measured ones of various elements, three of them Sb's, by 10% in the median."}, "notes": ["The parameters are for atoms at rest. Velocities are for the γ ray of 37.13 keV. The coupling is eQVzz, for the ground level's tabulated quadrupole moment Q of −543 mb (Stone, IAEA, INDC(NDS)-0833, 2021). A site's number counts its element's sites in the structure's order.", "The hyperfine field rests on the calculated magnetic order, leaves out its orbital and dipolar parts, and isn't given as a value. At Sb in Pd₂MnSb it was 15% too large (Phys. Rev. C 13, OSTI 7362589).", "The isomer shift is against InSb, from the density at the nucleus by a straight line that is fitted to the measured shifts of 16 sites. In our tests that line put InSb itself at +0.47 mm/s, and not at zero. How well it ranks similar crystals hasn't been tested.", "Spin–orbit coupling is left out, which can move the gradients at and beside Sb. In our tests it moved some heavy elements' by next to nothing, and Bi's in Bi₂Se₃ by over half.", "The gradients are those of the magnetic state, whose order, uneven filling of the orbitals or slight distortion can give a site a gradient or an asymmetry that the structure's symmetry forbids.", "The remaining notes are on the crystal's structure and ground state.", "Without a U, r²SCAN can turn an insulating oxide or halide with moments into a metal.", "r²SCAN can give a metal moments that are too large, or that the real one lacks, and can choose the wrong order."], "structure": {"cell": {"a": 9.488, "c": 11.078}, "sites": [["Ca", "18f", 0.0381, 0.2682, 0.2073], ["Sb", "3a", 0, 0, 0], ["Sb", "3b", 0, 0, 0.5], ["O", "18f", 0.026, 0.1783, 0.8918], ["O", "18f", 0.0288, 0.1906, 0.4045]], "relaxed_in": "r²SCAN", "starting_structure": "a calculated one from the Alexandria database"}, "values": {"sites": {"Sb1": {"isomer_shift_mm_per_s": 8.38, "quadrupole_coupling_mm_per_s": 0.97, "Vzz_1e21_V_per_m2": -2.22, "asymmetry": 0, "Vzz_axis": "along c", "contact_hyperfine_field_T": null}, "Sb2": {"isomer_shift_mm_per_s": 8.25, "quadrupole_coupling_mm_per_s": -2.05, "Vzz_1e21_V_per_m2": 4.67, "asymmetry": 0, "Vzz_axis": "along c", "contact_hyperfine_field_T": null}}, "mean_isomer_shift_mm_per_s": 8.32}, "ground_state": {"method": "r²SCAN", "program": "dft", "energy_above_hull_meV_per_atom": 56, "magnetic_order": "ferromagnetic"}, "notes_on_the_results": {"notes": ["At Sb1 the calculation gives a contact hyperfine field of −8.9 T, counted as positive along the crystal's net spin moment.", "At Sb2 the calculation gives a contact hyperfine field of −10.8 T, counted as positive along the crystal's net spin moment.", "By Löwdin's projections, Sb1's valence shell holds 0.95 s and 1.79 p electrons, of which the p orbital along the axis of Vzz holds 0.60 electrons, and the two across it 0.60 each on average; Sb2's valence shell holds 0.97 s and 1.77 p electrons, of which the p orbital along the axis of Vzz holds 0.58 electrons, and the two across it 0.59 each on average. These counts move charge from anions to cations, so they compare only between sites with like neighbours, and to about 0.03 electron. In our tests an imbalance of under 0.2 electron followed the gradient poorly. In a few test crystals an s electron was worth about −19 mm/s of shift, and a p electron +1."]}, "run_times": {"this_property": ["r²SCAN single point with electric field gradients, 2 runs (20 atoms, spin-polarised): 35 s (324 k-points) and 58 s (686 k-points) on 16 vCPUs (AMD EPYC).", "r²SCAN single point (20 atoms, 432 k-points, spin-polarised): 67 s on 16 vCPUs (AMD EPYC).", "Together these used 43 vCPU-minutes."]}}